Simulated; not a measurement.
{"formula": "Cu3MgFe2O8", "space_group": "R-3m", "property": "surface energy and work function", "of": {"face": "(1 0 -1 1)", "terminations": ["half a plane of O, with Fe at 0.62 Å beneath it as cut", "half a plane of O, with O at 0.09 Å beneath it as cut"]}, "method": {"name": "r²SCAN on a slab", "program": "dft", "known_error": "In our r²SCAN tests on four faces of Fe and Ni, work functions were 0.25 to 1.0 eV too low, and Fe's mean surface energy matched measurement; other magnets' are untested."}, "notes": ["The slab was started in the crystal's magnetic order, and no other was tried at the face.", "The surface stress is rough: in our test on one face of a metal, it went from 0.8 to 1.9 N/m with the mesh and the thickness.", "The moments are sizes, for each element's outermost atoms, however deep those lie. Each is within a sphere whose radius is about 0.4 of its atom's shortest bond, so a change in that bond at the face changes the value by that alone.", "The cut leaves half of one plane on each side, and a face that ends in a whole plane can have very different values.", "The cut breaks 11.8 Cu–O (1.99 to 2.06 Å), 8.5 Fe–O (1.86 to 1.87 Å) and 3.4 Mg–O (2.05 Å) bonds per nm², for the two new faces together.", "The slab's two sides differ, so its energy and stress are their means, and any pair of numbers is in the order of the terminations.", "The slab's atoms weren't shaken in DFT, so any distortion that orders the orbitals at the face may have been missed. In our tests with a U on six faces whose ions have a choice of orbitals, shaking lowered two surface energies, by 12 and 23%.", "The slab is bare and stoichiometric. A learned potential (PET-OMat) chose its cut and starting positions, from which r²SCAN relaxed it, with its middle held. A reconstruction may have been missed, and no other thickness was tried.", "The remaining notes are on the crystal's structure and ground state.", "r²SCAN binds monovalent Cu in oxides too weakly against divalent Cu and the metal, by about 0.1 eV for each Cu atom in our test against measurement. So it makes Cu₂O unstable against CuO and Cu, though the real one is stable.", "Without a U, r²SCAN can turn an insulating oxide or halide with moments into a metal.", "r²SCAN can give a metal moments that are too large, or that the real one lacks, and can choose the wrong order."], "caution": "Some of these results are doubtful; see the notes after them.", "values": {"mean_surface_energy_J_per_m2": 1.75, "work_function_eV": [5.72, 6.83], "mean_tensile_surface_stress_averaged_over_directions_N_per_m": 1.4, "outer_atoms_move_out_from_slab_middle_A": [{"O": {"least": -0.22, "greatest": -0.08}}, {"O": {"least": -0.05, "greatest": 0.17}}], "moment_within_spheres_of_topmost_atoms_μB": [{"Fe": 3.42, "Cu": 0.47}, {"Fe": 3.43, "Cu": {"least": 0, "greatest": 0.36}}], "their_moment_within_spheres_in_the_crystal_μB": [{"Fe": 3.49, "Cu": 0.8}, {"Fe": 3.49, "Cu": 0.8}]}, "structure": {"cell": {"a": 5.845, "c": 14.303}, "sites": [["Cu", "9d", 0.5, 0, 0.5], ["Mg", "3a", 0, 0, 0], ["Fe", "6c", 0, 0, 0.379], ["O", "6c", 0, 0, 0.2492], ["O", "18h", 0.1592, 0.8408, 0.0887]], "relaxed_in": "r²SCAN", "starting_structure": "a calculated one, made by putting other elements into a structure from the Materials Project or the Crystallography Open Database and relaxing it with the learned potential PET-OMat", "slab": {"atoms": 84, "thickness_A": 14.3, "surface_cell": {"a": 5.84, "b": 10.12, "gamma": 90.0}}}, "ground_state": {"method": "r²SCAN", "program": "dft", "energy_above_hull_meV_per_atom": 4, "magnetic_order": "ferrimagnetic"}, "notes_on_the_results": {"notes": ["Relaxing forms new O–O bonds of 1.41 Å.", "It moves O atoms by up to 1.8 Å, so the values are of a face that has rearranged, and may no longer end as it was cut.", "In r²SCAN+U (U = 2.5 eV on Fe) the crystal is a metal. Here it's relaxed and cut without the U, which our slabs keep only for closed shells, or for magnets with a clear gap. The slab's d or f electrons may still have settled in other orbitals than the crystal's, which isn't checked directly.", "Another cut of this face gives 1.63 J/m², as the mean of its two sides.", "Another cut of this face gives 1.55 J/m²."]}, "run_times": {"this_property": ["The learned potential PET-OMat, first guess at the structure, which DFT may not use (14 atoms): 7 s on 4 vCPUs (AMD EPYC).", "The learned potential PET-OMat, screening and relaxations of candidate slabs, 4 runs: from 80 s (at most 96 atoms, 1 face) to 6.2 min (at most 96 atoms, 12 faces) on 16 vCPUs (AMD EPYC), summing to 14 min.", "r²SCAN relaxation in a fixed cell, 7 runs (spin-polarised, cell with vacuum): from 3.8 min (42 atoms, 49 k-points, 7 steps) to 27 min (84 atoms, 28 k-points, 8 steps) on 16 vCPUs (Intel Xeon), summing to 88 min.", "r²SCAN single point, 12 runs (spin-polarised): from 72 s (14 atoms, 1,400 k-points) to 18 min (84 atoms, 60 k-points, cell with vacuum) on 16 vCPUs (Intel Xeon), summing to 84 min.", "Together these used 50 vCPU-hours.", "These runs were for 7 cuts of its faces together."]}}